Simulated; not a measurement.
{"formula": "Ca3MgFe2(CO3)6", "space_group": "P-1", "property": "altermagnetism and spin splitting", "method": {"name": "r²SCAN+U (U = 2.5 eV on Fe)", "program": "dft", "known_error": "Its classing of a given order agreed with a second analysis for all 137 antiferromagnets in our tests, so it is as sure as the calculated order and structure."}, "notes": ["The remaining notes are on the crystal's structure and ground state.", "In our tests on oxides, the gap in r²SCAN with a U missed measured ones by 0.5 eV on average, and was about as often too wide as too narrow.", "r²SCAN+U can choose the wrong magnetic order, or give one to a crystal that really has none.", "With a U, an order of the d orbitals can distort a crystal far more than it really does."], "structure": {"cell": {"a": 4.811, "b": 4.83, "c": 16.095, "alpha": 90.37, "beta": 90.38, "gamma": 119.43}, "sites": [["Ca", "1a", 0, 0, 0], ["Ca", "2i", 0.3283, 0.6633, 0.3364], ["Mg", "1b", 0, 0, 0.5], ["Fe", "2i", 0.3361, 0.6682, 0.832], ["C", "2i", 0.0057, 0.0015, 0.7542], ["C", "2i", 0.3341, 0.6657, 0.09], ["C", "2i", 0.3366, 0.6687, 0.575], ["O", "2i", 0.0298, 0.7467, 0.7545], ["O", "2i", 0.0571, 0.6423, 0.0884], ["O", "2i", 0.0923, 0.3882, 0.5762], ["O", "2i", 0.2592, 0.275, 0.7527], ["O", "2i", 0.2705, 0.0201, 0.2477], ["O", "2i", 0.2988, 0.9143, 0.5762], ["O", "2i", 0.3603, 0.412, 0.09], ["O", "2i", 0.3804, 0.2955, 0.4242], ["O", "2i", 0.4136, 0.0601, 0.9115]], "relaxed_in": "r²SCAN+U (U = 2.5 eV on Fe)", "starting_structure": "a calculated one from the Materials Project"}, "values": {"is_altermagnet": false, "largest_spin_moment_within_a_sphere_μB": 3.49}, "ground_state": {"method": "r²SCAN+U", "program": "dft", "energy_above_hull_meV_per_atom": 1, "magnetic_order": "antiferromagnetic"}, "notes_on_the_results": {"notes": ["In the calculated order, spins are parallel out to 4.81 Å, and opposed in all of the Fe–Fe pairs at 4.83 Å and in all at 4.86 Å. The real crystal's pattern can be another.", "It isn't an altermagnet, since a translation takes one spin's atoms to the other's, which makes the two spins' bands the same at every k-point. None of the orders that were searched is one.", "The remaining notes are on the crystal's structure and ground state.", "The crystal's relaxation began in space group P-3 with 30 atoms in the primitive cell, and didn't keep that symmetry."]}}